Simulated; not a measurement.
{"formula": "Ba3Y2O6", "space_group": "I4/mmm", "property": "point defect", "of": {"defect": "interstitial Ba"}, "method": {"name": "HSE06 supercell at one k-point, with the atoms held where r²SCAN left them after a search in PBEsol, and corrected for its size", "program": "VASP 6.6.1, with our DFT code for the band gap and the permittivities, and pydefect 0.10.1 for the correction"}, "notes": ["Charges from +2 to 0 were calculated, in a supercell of 55 atoms whose images lie 9.8 Å apart. There, at one mean-value k-point, away from Γ, VASP relaxed eight defect structures with PBEsol, and then, with r²SCAN, the best at each charge that the defect held. A relaxation stops, often at its first step in the second functional, once it is predicted to gain under 4 meV more in the first or 8 meV in the second, and that gain is counted. One that runs out of steps may have up to 50 meV left. The size correction (after Kumagai and Oba) uses a static permittivity of 21 to 59 by axis.", "Only its likeliest places were calculated, so a lower one may have been missed. Only the nearest neighbours are listed, so longer bonds may be left out.", "The remaining notes are on the crystal's structure and ground state.", "The gap in r²SCAN is typically 20 to 30% too narrow, by our tests."], "caution": "Some of these results are doubtful; see the notes after them.", "structure": {"cell": {"a": 4.374, "c": 21.475}, "sites": [["Ba", "2a", 0, 0, 0], ["Ba", "4e", 0, 0, 0.1828], ["Y", "4e", 0, 0, 0.3987], ["O", "4e", 0, 0, 0.3001], ["O", "8g", 0, 0.5, 0.0826]], "relaxed_in": "r²SCAN", "starting_structure": "a calculated one from the Materials Project"}, "values": {"host_band_gap_eV": 3.99, "stable_charges": [2, 1, 0], "further_charges_may_be_stable": true, "transition_levels": [{"charges": "+2/+1", "above_valence_band_eV": null, "below_conduction_band_eV": null}, {"charges": "+1/0", "above_valence_band_eV": null, "below_conduction_band_eV": null}]}, "ground_state": {"method": "r²SCAN", "program": "our DFT code", "energy_above_hull_meV_per_atom": 48, "magnetic_order": "none"}, "notes_on_the_results": {"notes": ["VASP then ran HSE06 on two of the defect's structures and on the perfect cell, with the atoms held. Those are the states that were stable in r²SCAN or might become so, and the hybrid hasn't tested any other charge. The valence-band top is the perfect cell's highest level, moved by r²SCAN's step from its k-point to the true top, and the gap of 4.0 eV is HSE06's by our DFT code.", "A carrier is widely spread in the hybrid. In so small a cell its exchange with itself and the size correction then make its level too deep, so that isn't settled.", "As the Fermi level rises through the gap, the defect's charge goes from +2 to +1, then 0. (+2/+1) isn't settled, and came out 3.60 eV above the valence-band top and 0.38 eV below the conduction-band bottom. (+1/0) isn't settled: at a charge of 0, a further electron may well be held like the one before it, but this method can't show by how much. It isn't known whether the defect can turn negative.", "Counting from the valence-band top, the study from r²SCAN's energies, in the same gap, has (+2/+1) not settled; (+1/0) not settled. Not all of that study's levels are settled.", "At a charge of +2, it has 6 O at 2.69 to 2.72 Å and 4 Ba at 3.18 Å, and 2 O atoms have moved 0.9 Å towards it. At a charge of +1, with one unpaired electron and 40% of the atoms' spin on two Y and one Ba, it has 6 O at 2.66 to 2.70 Å and 4 Ba at 3.18 Å, and 2 O atoms have moved 0.9 Å towards it.", "At a charge of +1 a carrier has a wide orbital, which in so small a cell gains up to 0.13 eV too much by exchange with itself, so it may be bound that much less. At a charge of +1 the structure wasn't relaxed in the hybrid, and may spread the electron too far in so polar a crystal, so its level may be deeper.", "At a charge of +2 at least one starting structure didn't settle, or rearranged the whole cell, and is left out.", "HSE06 often makes so wide a gap too narrow, by a few tenths of an eV or, in the widest, by over 2 eV, so levels may lie further from one edge or both than is given, and one just inside the true gap may be missed.", "The remaining notes are on the crystal's structure and ground state.", "Learned potentials relaxed some other structures of this formula and put them higher, and DFT didn't calculate them, so one may still be lower."], "on_the_method": {"known_error": "This sort of defect wasn't checked systematically, but donors' levels deeper than 0.1 eV were 0.3 eV from measured ones on average, and anion vacancies' 0.5 eV."}}, "run_times": {"this_property": ["Our DFT code, r²SCAN single point (11 atoms, 64 k-points): 3 s on 4 vCPUs (AMD EPYC 9R45).", "Our DFT code, HSE06 single point (11 atoms, 64 k-points): 11 min on 16 vCPUs (AMD EPYC).", "Our DFT code, r²SCAN single point with band energies (11 atoms, 147 k-points, bands at 4 k-points): 9 s on 4 vCPUs (AMD EPYC).", "Our DFT code, r²SCAN DFPT Γ-point phonons, permittivity and Born charges with their ground state (11 atoms, 72 k-points, further k-points of its own for the field's response): 20 s on 16 vCPUs (AMD EPYC).", "pydefect, finite-size charge corrections, 14 runs: 2 to 4 s each on 4 vCPUs (AMD EPYC), summing to 41 s.", "Its runs, timed or not, include those on the perfect crystal, and the semilocal search for the defect's structures."]}}